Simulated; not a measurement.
{"formula": "LaGeSi", "space_group": "Imma", "property": "Bader charges", "method": {"name": "r²SCAN, with Bader's analysis of the density", "program": "our DFT code", "known_error": "In our tests on over 100 crystals, our DFT code's and VASP's mean charges of an element differed by 0.01 e in the median, and by about 0.3 e at most, in perchlorates, where our DFT code's match a calculation with all the electrons."}, "notes": ["A Bader charge is not an oxidation state: in a salt it's usually smaller, and in an alloy it also counts how the atoms share the space.", "Our own script averages the atoms' charges, and gives any maximum of the density on a bond between two like atoms of a non-metal or metalloid to those atoms.", "Electrons between the atoms, as in an electride, count as an atom's unless the density has a maximum there."], "structure": {"cell": {"a": 4.327, "b": 4.47, "c": 14.213}, "sites": [["La", "4e", 0, 0.25, 0.1267], ["Ge", "4e", 0, 0.25, 0.5436], ["Si", "4e", 0, 0.25, 0.713]], "relaxed_in": "r²SCAN", "starting_structure": "a calculated one from the Open Quantum Materials Database"}, "values": {"mean_charges_e": {"La": 1.45, "Ge": -0.8, "Si": -0.66}, "mean_basin_volumes_Å3": {"La": 23.1, "Ge": 23.7, "Si": 21.9}}, "ground_state": {"method": "r²SCAN", "program": "our DFT code", "energy_above_hull_meV_per_atom": 17, "magnetic_order": "none"}, "run_times": {"this_property": ["Our DFT code, r²SCAN single point with Bader charges (6 atoms, 720 k-points): 19 s on 4 vCPUs (AMD EPYC)."]}}